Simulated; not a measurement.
{"formula": "Cs3GdF6", "space_group": "I4/m", "property": "Bader charges", "method": {"name": "r²SCAN, with Bader's analysis of the density", "program": "our DFT code", "known_error": "In our tests on over 100 crystals, our DFT code's and VASP's mean charges of an element differed by 0.01 e in the median, and by about 0.3 e at most, in perchlorates, where our DFT code's match a calculation with all the electrons."}, "notes": ["A Bader charge is not an oxidation state: in a salt it's usually smaller, and in an alloy it also counts how the atoms share the space.", "Our own script averages the atoms' charges, and gives any maximum of the density on a bond between two like atoms of a non-metal or metalloid to those atoms.", "The remaining notes are on the crystal's structure and ground state.", "The gap of a halide in r²SCAN is typically 25 to 35% too narrow, by our tests.", "r²SCAN can choose the wrong magnetic order, or give one to a crystal that really has none."], "caution": "The crystal's structure or ground state is in some doubt; see the notes after the results.", "values": {"mean_charges_e": {"Cs": 0.92, "Gd": 2.3, "F": -0.84}, "mean_basin_volumes_Å3": {"Cs": 37.6, "Gd": 14.6, "F": 18.7}}, "structure": {"cell": {"a": 6.878, "c": 10.176}, "sites": [["Cs", "2a", 0, 0, 0], ["Cs", "4d", 0, 0.5, 0.25], ["Gd", "2b", 0, 0, 0.5], ["F", "4e", 0, 0, 0.2815], ["F", "8h", 0.2051, 0.3696, 0]], "relaxed_in": "r²SCAN", "starting_structure": "a calculated one from the Alexandria database"}, "ground_state": {"method": "r²SCAN", "program": "our DFT code", "energy_above_hull_meV_per_atom": 9, "magnetic_order": "ferromagnetic", "kind_of_order_is_decided_in_this_method": false}, "notes_on_the_results": {"notes": ["The remaining notes are on the crystal's structure and ground state.", "Another structure of this formula, one built by analogy in space group P2_1/c, lies 7 meV per atom below the crystal.", "The magnetic order is undecided, since the lowest states are too close to rank with confidence.", "The gap depends on the order: in r²SCAN and on the same k-points, another state, with opposed spins and no net moment, has a gap that is 0.06 eV wider."]}, "run_times": {"this_property": ["Our DFT code, r²SCAN single point with Bader charges (10 atoms, 6×6×6 k-mesh, spin-polarised): 15 s on 16 vCPUs (Intel Xeon)."]}}